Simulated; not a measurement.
{"formula": "Li3V(HPO4)(PO4)(OH)", "space_group": "C2/m", "property": "band gap", "method": {"name": "HSE06, without phonons or spin–orbit coupling", "program": "dft", "known_error": "In our tests on seven magnetic oxides of Ti or V, HSE06's gap was 0.9 to 2.2 eV wider than the measured one."}, "notes": ["The least direct gap is taken within one spin.", "HSE06's band edges were sought on its k-mesh, at points where the ground state's bands lie at or near their edges, and where its own levels pointed to a narrower gap. So a place that symmetry doesn't fix is usually taken from those bands, and is only rough.", "Excitations within a partly filled d shell can absorb light far below this gap.", "Coordinates of k are in the reciprocal axes of the conventional cell.", "The remaining notes are on the crystal's structure and ground state.", "r²SCAN+U can choose the wrong magnetic order, or give one to a crystal that really has none."], "caution": "The crystal's structure or ground state is in some doubt; see the notes after the results.", "values": {"band_gap_eV": 3.45, "gap_type": "indirect, but nearly direct", "valence_top_at": "near k = (0, 0.25, 0.5)", "conduction_bottom_at": "zone-boundary point k = (1, 0, 0)", "least_direct_gap_eV": 3.47, "least_direct_gap_at": "near k = (0.93, 0.2, −0.5)", "sizes_of_the_largest_moments_within_atomic_spheres_μB": {"V": 1.56}}, "structure": {"cell": {"a": 14.339, "b": 7.128, "c": 6.667, "beta": 94.2}, "sites": [["Li", "4e", 0.25, 0.25, 0], ["Li", "4h", 0, 0.2313, 0.5], ["Li", "4i", 0.3776, 0, 0.8001], ["V", "4f", 0.25, 0.25, 0.5], ["H", "4i", 0.0518, 0, 0.8616], ["H", "4i", 0.1926, 0, 0.7269], ["P", "4i", 0.1224, 0, 0.1869], ["P", "4i", 0.3949, 0, 0.2657], ["O", "4i", 0.0292, 0, 0.2823], ["O", "4i", 0.114, 0, 0.95], ["O", "4i", 0.2402, 0, 0.6307], ["O", "4i", 0.3365, 0, 0.0633], ["O", "4i", 0.4997, 0, 0.2566], ["O", "8j", 0.1303, 0.322, 0.6108], ["O", "8j", 0.1786, 0.1786, 0.2393]], "relaxed_in": "r²SCAN+U (U = 1 eV on V)", "starting_structure": "a calculated one from the Materials Project"}, "ground_state": {"method": "r²SCAN+U", "program": "dft", "energy_above_hull_meV_per_atom": 35, "band_gap_eV": 1.78, "magnetic_order": "ferromagnetic", "kind_of_order_is_decided_in_this_method": false}, "notes_on_the_results": {"notes": ["Both edges belong to the majority spin.", "The remaining notes are on the crystal's structure and ground state.", "The magnetic order is undecided, since the lowest states are too close to rank with confidence."]}, "run_times": {"this_property": ["HSE06 single point with band energies (34 atoms, 24 k-points, bands at 8 k-points, spin-polarised): 98 s on 16 vCPUs (Intel Xeon)."]}}